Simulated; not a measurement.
{"property": "core-level binding energies and their shifts (XPS)", "surface": "Pt(111), with a quarter layer of O in fcc hollows (2×2)", "species": "What this step leaves on the surface.", "step": "Dissociative adsorption, on Pt(111), with a quarter layer of O in fcc hollows (2×2): RuCp₂ dissociates at its bond to Cp", "equation": "RuCp₂ → Ru(C₅H₅)* + C₅H₅*", "notation": "A star marks what is bound to the surface. Cp is cyclopentadienyl.", "molecules": ["RuCp₂, bis(cyclopentadienyl)ruthenium"], "structure_from": "r²SCAN+rVV10 in our DFT code relaxed it, after a search with a learned potential. In that functional the step's energy is -1.82 eV, where a negative one is downhill. That doesn't show that the step occurs, and the product may have lower forms.", "series": ["Core levels after a step on several surfaces: RuCp₂ dissociates at its bond to Cp, changing the surface", "Core levels after a step on Pt(111), with a quarter layer of O in fcc hollows (2×2): RuL₂ dissociates at its bond to L, changing the ligand L"], "slab": "The slab was cut from the bulk crystal, with 4 atomic layers. The lowest 2 are held at the bulk's places. Here its cell has 64 Pt, 4 O, Ru, 10 C and 10 H in all, on 1.07 nm², which makes 0.94 of the added species per nm².", "definition": "A binding energy is the energy that takes one electron out of that atom's core shell, with the other electrons relaxed and the nuclei held, as in the main line of an X-ray photoelectron spectrum (XPS). It counts from the Fermi level. For a shift from a gas, the clean face's work function is added. A shift is this line less the other, so that a positive one is a higher binding energy. Its initial-state part is the change in the depth of the shell's Kohn–Sham level without a hole, and its final-state part is the rest, which is negative where the hole is better screened. Satellites, multiplets and vibrations are left out.", "method": "Plane-wave PAW DFT in VASP 6.6.1, in r²SCAN, RPBE and PBEsol, all on that one structure, with a cutoff of 450 eV, real-space projectors, Gaussian smearing of 0.15 eV, a Γ-centred 3×3 mesh, and the Coulomb kernel cut off across the vacuum. The PAW files are Pt, O, Ru, C and H. Each energy is the difference of two self-consistent total energies, with and without the hole (ΔSCF). The hole is spherical and has no spin, and the rest of the core is frozen. The runs have no spin. The electron goes to the Fermi level. Our own classical correction, for a charge and its mirror image with the calculated dipole, takes out the repulsion of the hole's periodic images. Charges are Bader's, from critic2, and count the hole's own. They're only a rough guide to a shift, since a hole makes its atom's basin swell, and the border between two atoms of one element moves easily. So a species' gain of Bader electrons overstates what the hole draws from the slab, most of all where its atom is bonded to the surface. A bond here is a distance within about 0.4 Å of the sum of two covalent radii.", "scale": "The calculation gives only differences, so each functional is made to match one measured line of each element, which no shift depends on: Ru 3d5/2 at 280 eV from the Fermi level in ruthenium (as given by the X-Ray Data Booklet); C 1s at 290.84 eV in CH4 gas (as given by Wang and Chong, 2025); Pt 4f7/2 at 71.07 eV from the Fermi level in platinum (as given by NIST Technical Note 1289); O 1s at 539.9 eV in H2O gas (as given by Ozaki et al., 2016).", "known_errors": "Our lab check was on faces of metals, clean and with atoms or small molecules. r²SCAN missed 19 measured shifts of the substrate's own top atoms by 0.07 eV on average, or 20% of their mean size (RPBE by 0.06 eV and PBEsol by 0.06 eV), and by 0.1 at most, and had the right sign in 15 of the 15 of 0.2 eV or more. It missed 34 binding energies by 0.20 eV on average, or 0.05% (RPBE by 0.26 eV and PBEsol by 0.27 eV), and by 0.7 at most. In a change of those from one species or surface to another it missed by 0.29 eV, or 23% of the changes' mean size. That met our own marks. It had no case like this one, with such a species on this sort of substrate, so these values' errors may be larger. A transition metal's own line in a compound is less sure: r²SCAN missed 6 measured shifts of Ti, Cr, Fe and Co between gases by 0.45 eV on average, or 18% (HSE06 by 0.30 eV). The scale of Ru is set in a metallic crystal, and carries over to other materials less well. On such scales r²SCAN's binding energies of gases were off from measurements by -0.1 to +0.1 eV for Sn, -1.2 to -0.3 eV for Ti, -1.1 to -0.3 eV for Cr, +0.3 to +0.4 eV for Fe and +0.2 to +0.9 eV for Co (at most 0.3%), and no other element was tested. A distance between such a line and another element's has that error too, and shifts between like compounds should be surer. On the molecules by which we chose the PAW files, r²SCAN's shifts differed on average from those of all-electron PySCF, whose whole core relaxes, by 0.34 eV for Ru (5%; 3 molecules; 0.07 eV in the final-state part alone), 0.05 eV for C (1%; 10 molecules; 0.03 eV in the final-state part alone), 0.03 eV for Pt (2%; 3 molecules; 0.05 eV in the final-state part alone) and 0.03 eV for O (2%; 8 molecules; 0.05 eV in the final-state part alone). In tests on Al, Cu or Ru, a line moved by 0.02 eV on average and 0.07 at most with the holes twice as far apart, at the same coverage (6 holes, in PBEsol); by 0.01 eV on average and 0.02 at most with a finer k-mesh (6 holes, in PBEsol); by 0.04 eV on average and 0.14 at most with a cutoff of 600 eV and exact projectors (6 holes, in r²SCAN). At the top of a tall species the holes' distance moved one by 0.11 eV. No thicker slab of a metal was tested. No shift of a surface species from a free molecule was checked against measurements, and such a one also has the error of the face's vacuum level. The lines are for this coverage, and include the field of the species in the other cells. In three PBEsol tests outside metals, a quarter of the coverage moved a line by 0.14 to 0.37 eV, or 14 to 27% of the species' change to the vacuum level. A line also depends on its structure: bonds 0.02 Å shorter moved one molecule's Hf 4f by 0.22 eV.", "doubts_on_the_structure": ["The program warned of the electronic state or energy of the lowest product (unconfirmed nonmagnetic state)."], "substrate": {"about": "Its own lines are of a hole in a supercell of 64 atoms of the bulk crystal, at the slab's calculated lattice. The scales' crystals have lattices of their own, so even a pure metal's line can differ a little from the one that sets its scale.", "binding_energy_eV": {"Pt 4f7/2": {"r²SCAN": 71.06, "RPBE": 71.06, "PBEsol": 71.06}}, "clean_face's_work_function_eV": {"r²SCAN": 5.87, "RPBE": 5.56, "PBEsol": 5.85}, "work_function_with_the_species_in_r²SCAN_eV": 4.25}, "lines": [{"line": "Ru 3d5/2", "atom": "Ru1", "which_is": "Ru in C5H5Ru, bonded to 5 C, and to O and 2 Pt of the surface", "atoms_like_it_with_itself": 1, "bond_lengths_ang": {"C": [2.14, 2.16, 2.17, 2.3, 2.31], "surface O": [1.8], "surface Pt": [2.66, 2.75]}, "height_over_the_clean_face's_outermost_heavy_atom_ang": 1.1, "binding_energy_eV": {"r²SCAN": 280.26, "RPBE": 280.2, "PBEsol": 280.19}, "shifts": [{"from": "free RuCp2's Ru bonded to 10 C", "eV": {"r²SCAN": 0.36, "RPBE": 0.1, "PBEsol": 0.32}, "initial-state_part_in_r²SCAN_eV": 3.48, "final-state_part_in_r²SCAN_eV": -3.12}], "in_r²SCAN": {"bader_charge_without_and_with_the_hole_e": [0.86, 0.52], "species'_gain_of_bader_electrons_with_the_hole": 1.15, "correction_for_the_hole's_images_already_included_eV": 0.0}}, {"line": "C 1s", "atom": "C2", "which_is": "C in C5H5, bonded to H and 2 C, and to Pt of the surface", "atoms_like_it_with_itself": 3, "bond_lengths_ang": {"H": [1.1], "C": [1.5, 1.51], "surface Pt": [2.08]}, "height_over_the_clean_face's_outermost_heavy_atom_ang": 0.9, "binding_energy_eV": {"r²SCAN": 283.71, "RPBE": 283.79, "PBEsol": 283.88}, "shifts": [{"from": "free RuCp2's C bonded to H, 2 C and Ru", "eV": {"r²SCAN": -0.51, "RPBE": -0.67, "PBEsol": -0.49}, "initial-state_part_in_r²SCAN_eV": 2.06, "final-state_part_in_r²SCAN_eV": -2.57}], "in_r²SCAN": {"bader_charge_without_and_with_the_hole_e": [-0.06, -1.02], "species'_gain_of_bader_electrons_with_the_hole": 0.96, "range_of_the_like_atoms'_initial-state_shifts_from_this_one_eV": [-0.09, 0.08], "correction_for_the_hole's_images_already_included_eV": 0.0}}, {"line": "C 1s", "atom": "C3", "which_is": "C in C5H5Ru, bonded to H, 2 C and Ru", "atoms_like_it_with_itself": 5, "bond_lengths_ang": {"H": [1.08], "C": [1.43, 1.43], "Ru": [2.14]}, "height_over_the_clean_face's_outermost_heavy_atom_ang": 3.2, "binding_energy_eV": {"r²SCAN": 284.53, "RPBE": 284.56, "PBEsol": 284.63}, "shifts": [{"from": "free RuCp2's C bonded to H, 2 C and Ru", "eV": {"r²SCAN": 0.31, "RPBE": 0.1, "PBEsol": 0.26}, "initial-state_part_in_r²SCAN_eV": 2.38, "final-state_part_in_r²SCAN_eV": -2.07}], "in_r²SCAN": {"bader_charge_without_and_with_the_hole_e": [-0.06, -1.21], "species'_gain_of_bader_electrons_with_the_hole": 0.85, "range_of_the_like_atoms'_initial-state_shifts_from_this_one_eV": [-0.3, 0.09], "correction_for_the_hole's_images_already_included_eV": -0.04}}, {"line": "C 1s", "atom": "C4", "which_is": "C in C5H5, bonded to H and 2 C", "atoms_like_it_with_itself": 2, "bond_lengths_ang": {"H": [1.08], "C": [1.36, 1.46]}, "height_over_the_clean_face's_outermost_heavy_atom_ang": 1.8, "binding_energy_eV": {"r²SCAN": 283.46, "RPBE": 283.47, "PBEsol": 283.56}, "shifts": [{"from": "free RuCp2's C bonded to H, 2 C and Ru", "eV": {"r²SCAN": -0.76, "RPBE": -0.98, "PBEsol": -0.81}, "initial-state_part_in_r²SCAN_eV": 1.62, "final-state_part_in_r²SCAN_eV": -2.38}], "in_r²SCAN": {"bader_charge_without_and_with_the_hole_e": [-0.04, -1.25], "species'_gain_of_bader_electrons_with_the_hole": 0.84, "correction_for_the_hole's_images_already_included_eV": -0.01}}, {"line": "Pt 4f7/2", "atom": "Pt5", "which_is": "surface Pt bonded to 9 Pt, and to C of the species", "atoms_like_it_with_itself": 2, "bond_lengths_ang": {"Pt": "2.71 to 2.93", "species C": [2.14]}, "height_over_the_clean_face's_outermost_heavy_atom_ang": -1.0, "binding_energy_eV": {"r²SCAN": 71.27, "RPBE": 71.21, "PBEsol": 71.19}, "shifts": [{"from": "the substrate's own line", "eV": {"r²SCAN": 0.21, "RPBE": 0.15, "PBEsol": 0.13}, "initial-state_part_in_r²SCAN_eV": -0.16, "final-state_part_in_r²SCAN_eV": 0.37}], "in_r²SCAN": {"bader_charge_without_and_with_the_hole_e": [0.04, 0.09], "range_of_the_like_atoms'_initial-state_shifts_from_this_one_eV": [0.0, 0.19], "correction_for_the_hole's_images_already_included_eV": 0.0}}, {"line": "O 1s", "atom": "O6", "which_is": "surface O bonded to Pt, and to Ru of the species", "atoms_like_it_with_itself": 1, "bond_lengths_ang": {"Pt": [1.98], "species Ru": [1.8]}, "height_over_the_clean_face's_outermost_heavy_atom_ang": 0.9, "binding_energy_eV": {"r²SCAN": 529.53, "RPBE": 529.66, "PBEsol": 529.88}, "in_r²SCAN": {"bader_charge_without_and_with_the_hole_e": [-0.72, -0.58], "correction_for_the_hole's_images_already_included_eV": 0.0}}, {"line": "Pt 4f7/2", "atom": "Pt7", "which_is": "surface Pt bonded to 9 Pt, and to Ru of the species", "atoms_like_it_with_itself": 2, "bond_lengths_ang": {"Pt": "2.73 to 2.91", "species Ru": [2.66]}, "height_over_the_clean_face's_outermost_heavy_atom_ang": -1.2, "binding_energy_eV": {"r²SCAN": 70.93, "RPBE": 70.9, "PBEsol": 70.9}, "shifts": [{"from": "the substrate's own line", "eV": {"r²SCAN": -0.13, "RPBE": -0.16, "PBEsol": -0.16}, "initial-state_part_in_r²SCAN_eV": -0.29, "final-state_part_in_r²SCAN_eV": 0.16}], "in_r²SCAN": {"bader_charge_without_and_with_the_hole_e": [-0.12, -0.06], "correction_for_the_hole's_images_already_included_eV": 0.0}}, {"line": "Pt 4f7/2", "atom": "Pt8", "which_is": "surface Pt bonded to O and 9 Pt, and to C of the species", "atoms_like_it_with_itself": 1, "bond_lengths_ang": {"O": [2.06], "Pt": "2.60 to 3.10", "species C": [2.17]}, "height_over_the_clean_face's_outermost_heavy_atom_ang": -0.8, "binding_energy_eV": {"r²SCAN": 71.57, "RPBE": 71.51, "PBEsol": 71.48}, "shifts": [{"from": "the substrate's own line", "eV": {"r²SCAN": 0.51, "RPBE": 0.45, "PBEsol": 0.42}, "initial-state_part_in_r²SCAN_eV": 0.29, "final-state_part_in_r²SCAN_eV": 0.22}], "in_r²SCAN": {"bader_charge_without_and_with_the_hole_e": [0.29, 0.3], "correction_for_the_hole's_images_already_included_eV": 0.0}}], "agreement_of_the_functionals": {"shifts_whose_sign_they_agree_on": 7, "shifts_whose_sign_they_disagree_on": 0, "their_mean_span": "0.15 eV, or 38% of the shifts' mean size"}, "clean_face's_top_atoms'_binding_energies_in_r²SCAN_eV": ["O bonded to 3 Pt, 0.0 Å deep: 530.16", "Pt bonded to O and 9 Pt, 1.1 Å deep: 71.41", "Pt bonded to 9 Pt, 1.3 Å deep: 70.64", "Pt bonded to 12 Pt, 3.5 Å deep: 70.99"], "structure": {"about": "In Å, with z along the outward normal. The atoms with lines are numbered, and the rest of the species and the slab's nearest atoms follow.", "cell_ang": [[11.102, 0.0, 0.0], [-5.551, 9.615, 0.0], [0.0, 0.0, 22.0]], "atoms": ["Ru1 0.00 0.00 0.00", "C2 -3.57 1.26 -0.20", "C3 0.23 -0.03 2.13", "C4 -5.13 -0.30 0.68", "Pt5 -4.33 -0.66 -2.13", "O6 -0.30 1.76 -0.21", "Pt7 1.19 -0.66 -2.28", "Pt8 -5.70 1.92 -1.92", "C -3.89 -0.21 -0.09", "C -4.88 1.92 0.09", "C -5.68 0.94 0.83", "H -3.08 -0.89 0.14", "H -2.70 1.62 0.35", "H -4.88 2.97 0.40", "H -6.61 1.18 1.32", "H -5.55 -1.23 1.04", "C 1.43 -0.55 1.54", "C 1.11 -1.80 0.92", "C -0.26 -2.03 1.05", "C -0.83 -0.92 1.77", "H 2.41 -0.09 1.57", "H 1.81 -2.42 0.39", "H -0.81 -2.86 0.63", "H -1.87 -0.82 2.05", "H 0.13 0.89 2.67", "Pt -0.30 1.84 -2.20", "O -7.32 0.92 -1.12", "Pt -3.01 1.71 -2.16", "O 1.18 -3.89 -1.12", "Pt -4.35 4.11 -2.34", "Pt -7.18 4.17 -2.35", "Pt -1.54 -0.62 -2.20", "Pt -2.92 -3.01 -2.24", "Pt 2.44 1.80 -2.31", "Pt 3.95 -0.71 -2.25", "Pt -5.80 -3.01 -2.22", "Pt -0.27 -3.03 -2.29", "Pt 2.62 -3.04 -2.26", "Pt 1.18 -2.25 -4.58", "Pt 2.57 0.14 -4.58", "Pt -0.21 0.15 -4.56", "Pt -2.99 0.13 -4.53", "Pt -5.74 0.17 -4.48", "Pt -4.38 -2.22 -4.55", "Pt -4.39 2.55 -4.49", "Pt -7.12 2.52 -4.54", "O -4.36 -3.85 -1.07", "Pt 1.16 4.13 -2.29", "Pt -1.62 4.17 -2.36"]}, "run_times": ["the ground state of a slab in VASP, in PBEsol and then RPBE and then r²SCAN (89 atoms): 4,211 s on 16 vCPUs (Intel Xeon).", "a core hole of a slab in VASP, in PBEsol and then RPBE and then r²SCAN, 8 runs (89 atoms): 1,722 to 2,688 s each on 16 vCPUs (AMD EPYC, Intel Xeon)."]}